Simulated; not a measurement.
{"formula": "ZrSnS3", "space_group": "Pnma", "property": "the optical frequencies, with the atoms that move in each", "method": {"name": "lattice dynamics at Γ, starting from the crystal as relaxed in vdW-DF2", "program": "VASP 6.6.1", "run_in": "vdW-DF2", "as_run": ["VASP calculated the vibrations at Γ from displacements in vdW-DF2, for the relaxed crystal."], "in_general": "The harmonic frequencies at the zone centre of the primitive cell are calculated in the ground state's own method and magnetic order, for a metal or an insulator. They leave out the longitudinal shift, anharmonicity and the rest of the zone, so they can't show that a crystal is stable. Against 15 or more crystals' measurements, r²SCAN's and HSE06's highest frequency was typically 2 or 3% off, more if soft. Our DFT code gives the force constants, or VASP the forces on displaced atoms, from which our own scripts take them. The scripts impose the crystal's symmetry and the acoustic sum rule, and find the modes."}, "notes": ["VASP calculated the vibrations at Γ from displacements in vdW-DF2, for the relaxed crystal."], "structure": {"cell": {"a": 9.732, "b": 3.864, "c": 14.266}, "sites": [["Zr", "4c", 0.1635, 0.25, 0.0449], ["Sn", "4c", 0.0488, 0.25, 0.674], ["S", "4c", 0.0065, 0.25, 0.8953], ["S", "4c", 0.1777, 0.25, 0.4904], ["S", "4c", 0.2683, 0.25, 0.213]], "relaxed_in": "vdW-DF2", "starting_structure": "a measured one from the Crystallography Open Database"}, "values": {"lowest_optical_vibration_at_Γ_in_cm⁻¹": 26, "highest_vibration_at_Γ_without_the_longitudinal_shift_in_cm⁻¹": 308}, "notes_on_the_results": {"notes": ["Optical vibrations at Γ in cm⁻¹, each with the element that has the largest share of its kinetic energy: 26 (39% Sn), 30 (41% Sn), 31 (93% Sn), 34 (89% Sn), 44 (61% Sn), 45 (83% Sn), 46 (56% Sn), 49 (51% Sn), 54 (54% Sn), 60 (48% Zr), 60 (64% Zr), 61 (69% Zr), 61 (50% Zr), 62 (63% Zr), 66 (56% Zr), 68 (51% Zr), 80 (81% Sn), 99 (38% Sn), 101 (45% Sn), 128 (76% S), 129 (73% S), 139 (57% S), 140 (48% Zr), 159 (80% S), 165 (92% S), 166 (94% S), 166 (76% S), 173 (72% S), 181 (79% S), 198 (91% S), 199 (92% S), 200 (90% S), 202 (91% S), 213 (74% S), 216 (99% S), 216 (99% S), 220 (76% S), 223 (98% S), 223 (99% S), 232 (88% S), 234 (80% S), 238 (76% S), 240 (94% S), 241 (85% S), 253 (96% S), 259 (83% S), 264 (78% S), 268 (78% S), 273 (84% S), 274 (59% S), 283 (80% S), 293 (94% S), 301 (74% S), 302 (97% S), 303 (93% S), 304 (87% S), 308 (77% S). In a polar crystal these are the transverse frequencies.", "Each element's frequency in cm⁻¹, if one of its atoms moved in every primitive cell, all in step, with the other atoms held, as a root mean square over sites and directions: Zr 148, Sn 94 and S 218. That leaves out the forces between an atom and its own copies, the nearest 3.9 Å away, so an atom that moved alone could be far faster. The root mean square of all the frequencies at Γ, with the three acoustic ones as zero, is 187 cm⁻¹."]}, "run_times": {"this_calculation": ["VASP, vdW-DF2 forces in one displaced cell for Γ phonons, 40 runs (20 atoms): from 3.4 min (48 k-points) to 31 min (180 k-points) on 16 vCPUs, summing to 9.4 h."]}}